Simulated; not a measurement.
{"series": "XPS lines: one dangling bond's passivants (at H114, a dangling bond on Si, backed by two Si and one O) in a stack of Al₂O₃ on Si(001), by the passivant", "what_changes": "the passivant. The atom with the hole differs too, as each member says", "about": "These values are gathered from the members' own records, and the series may have further members that aren't given here. A pair of members is compared in the methods that have both. The methods disagree on it if two put it in opposite orders, each by more than any stated margin, and it's otherwise too close to tell if one is within that margin. Signs are counted likewise. A percentage is null where the mean size is within the margin. Agreement between methods doesn't show that they're right.", "quantities": [{"quantity": "the change that the defect makes in an atom's O 1s binding energy, in eV, with the defect in charge 0", "methods_and_checks": ["XPS binding energies by ΔSCF in VASP 6.6.1, with plane waves to 420 eV and PAW potentials, in the screened hybrid HSE06, the meta-GGA r²SCAN and the GGA PBEsol, each self-consistent. A binding energy is the total energy with one core electron taken from one atom, less the ground state's, with the atoms held. The valence electrons relax about the hole. The hole is spherical and has no spin, and the other core electrons are frozen, so there are no multiplets, spin–orbit splittings, satellites or widths. The structures were relaxed beforehand in our DFT code's HSE06. The runs have the one k-point (¼, ¼, ¼). The electron leaves the cell, and the hole's periodic images are removed by this study's own solution of Komsa and Pasquarello's model, with the layers' calculated optical permittivities. That leaves a lone hole at its nearest interface, with the thick layer on each side going on for ever, and with any layer of under 8.5 Å between them as it is. No layer has free carriers. The defect has the lowest form that a search found near its site, from starts that were built by rule or proposed by learned potentials. It's named as it was built, and its bonds show what it became. Only a few of the added and near atoms have a hole. Most near ones were picked for a bond to an added atom or for the largest change of their potential in our DFT code, so they aren't typical. Each charge has the spin that a search for lower electronic states found in our DFT code, and keeps it with the hole. Of the charges that stayed at the defect, those given are up to three that HSE06 has lowest as the Fermi level crosses the gap of Si, with the one at its top, and the neutral one of a bare O vacancy. None under −4 was tried, and those over +4 only for some impurities and added protons. The defect's own images are removed by that model too, with static permittivities, and its cell is lined up with the clean stack at the far atoms. Each binding energy is calculated as a difference from the same line in a gas, and put on an absolute scale by the measured O 1s at 539.9 eV in H₂O (as given in Huang, J. Chem. Theory Comput., 20, 7990, 2024). A shift uses no measured value. The valence edge of Si is its bulk's, at the layer's middle in the clean stack, in each functional's own bands, and a crystal's includes spin–orbit coupling. Its distance from this cell's last filled level is our DFT code's, with r²SCAN's for PBEsol. A measurement from the Fermi level is higher by that level's height over the edge. Against measurements, this study's HSE06 values (r²SCAN's at metals) were off on average by 0.32 eV (28.4%) in 55 shifts of atoms at interfaces or defects (with the right sign in 50 of the 51 of 0.3 eV or more), 0.33 eV (12.1%) in 16 shifts between layers (with the right sign in 16 of the 16 of 0.3 eV or more) and 0.42 eV (42% of a typical shift of 1 eV) in 38 lines counted from another element's or from a metal's Fermi level. Our marks are 25% with nine right signs in ten for each of the first two groups, and 0.5 eV for the third. By those, the first misses. Without GeO₂'s values, whose miss led us to change Ge's PAW file, the first group was 0.29 eV (26.6%) off, and the first misses. 49 more measured values have no calculated one. A measured peak's assignment to a bonding is itself often inferred, and some were measured on another shell, as Ga's and Ge's 3d. Of the shifts in the first two groups, O's 12 were 0.50 eV (32.1%) off. As a test of the frozen core, HSE06's shifts between gas molecules were set against all-electron ΔSCF in PySCF: O 1s was, on average over 15 shifts, 0.02 eV (1%) off. Each value is one atom's, in one small model, and atoms of one bonding differ by a few tenths of an eV in a glass. The core is frozen but for the hole."], "members": [{"member": "a dangling bond on Si, backed by two Si and one O, with F (built at H114), 0.2 Å into the Si from interface 1: O106, 2.0 Å from the defect's centre, with bonds to two Si", "HSE06": 0.22, "r²SCAN": 0.22, "PBEsol": 0.2}, {"member": "a dangling bond on Si, backed by two Si and one O, with P in place of the Si (built at H114 and Si103), 0.5 Å into the Si from interface 1: O106, bonded to the added P, with bonds to one P and one Si", "HSE06": 0.13, "r²SCAN": 0.14, "PBEsol": 0.14}], "agreement": {"margin": 0.1, "all methods": {"on_each_member's_sign": {"agree": 2, "disagree": 0}, "on_each_pair's_order": {"agree": 0, "disagree": 0, "too_close_to_tell": 1}}, "r²SCAN against HSE06": {"on_each_member's_sign": {"agree": 2, "disagree": 0}, "on_each_pair's_order": {"agree": 0, "disagree": 0, "too_close_to_tell": 1}, "mean_difference": 0.005, "mean_absolute_difference_as_percent_of_the_mean_size": 2.9, "mean_absolute_difference_in_changes_between_members_as_percent_of_their_mean_size": null}, "PBEsol against HSE06": {"on_each_member's_sign": {"agree": 2, "disagree": 0}, "on_each_pair's_order": {"agree": 0, "disagree": 0, "too_close_to_tell": 1}, "mean_difference": -0.005, "mean_absolute_difference_as_percent_of_the_mean_size": 8.6, "mean_absolute_difference_in_changes_between_members_as_percent_of_their_mean_size": null}}}]}